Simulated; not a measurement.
{"formula": "Ca3Cu2Zn2P4", "space_group": "P-3m1", "property": "Seebeck coefficient against doping and temperature", "of": {"carriers": "electrons"}, "method": {"name": "Boltzmann equation at a constant relaxation time, on r²SCAN's bands with spin–orbit coupling", "program": "The DFT code and BoltzTraP2 26.3.1", "known_error": "In our tests on 18 doped crystals with gaps under 1 eV in r²SCAN, it missed 76 measured coefficients by 24 μV/K in the median, and nine in ten by under 100. Our checks add no k-points between the lines that a note describes, so a value can occasionally be off by several times what they show, above all where many bands cross near an edge, as in a supercell."}, "notes": ["The undoped values hang on the gap, and the coefficient above all on the assumption that electrons and holes have the same relaxation time.", "Each mass is that of one parabolic band with as many electrons and the same conductivity or Seebeck coefficient. Those are of the electrons alone, and count the undoped crystal's own among them.", "The values without an axis are for grains of all orientations side by side.", "While one sign of carrier conducts, the coefficient depends on how the relaxation time changes with energy, and not on its length. The second set of values has scattering in proportion to the density of states, which in doped crystals missed measurements by more, nearly always falling short, and sometimes had the wrong sign.", "Doping only moves the Fermi level in the static crystal's bands, which is crude at 10²¹ per cm³. Phonon drag and polarons are left out, and whether the crystal can be so doped or so heated isn't calculated."], "caution": "Some of these results are doubtful; see the notes after them.", "values": {"net_doping_per_cm3": [1e+18, 1e+19, 1e+20, 1e+21], "seebeck_coefficient_microvolt_per_K": {"300 K": [-81, -335, -166, -57], "600 K": [83, -5, -231, -113], "900 K": [64, 44, -146, -157]}, "seebeck_coefficient_with_scattering_by_density_of_states_microvolt_per_K": {"300 K": [225, -241, -121, -10], "600 K": [212, 195, -90, -43], "900 K": [176, 176, 121, -67]}, "seebeck_coefficient_by_axis_microvolt_per_K": {"a": {"300 K": [14, -330, -169, -69], "600 K": [130, 52, -233, -128], "900 K": [94, 77, -121, -170]}, "c": {"300 K": [-464, -347, -162, -21], "600 K": [-350, -344, -226, -57], "900 K": [-318, -314, -258, -99]}}, "conductivity_over_relaxation_time_1e18_per_ohm_m_s": {"300 K": [0.098, 0.39, 3.8, 30], "600 K": [1.5, 1.4, 3.6, 29], "900 K": [4.5, 4.4, 4.7, 27]}, "conductivity_over_relaxation_time_by_axis_1e18_per_ohm_m_s": {"a": {"300 K": [0.12, 0.4, 3.8, 34], "600 K": [2.0, 1.8, 3.8, 34], "900 K": [6.3, 6.0, 5.8, 33]}, "c": {"300 K": [0.059, 0.39, 3.7, 21], "600 K": [0.44, 0.6, 3.0, 18], "900 K": [1.0, 1.1, 2.6, 15]}}, "undoped_seebeck_coefficient_microvolt_per_K": {"300 K": 151, "600 K": 92, "900 K": 66}, "undoped_seebeck_coefficient_with_scattering_by_density_of_states_microvolt_per_K": {"300 K": 302, "600 K": 212, "900 K": 175}, "undoped_seebeck_coefficient_by_axis_microvolt_per_K": {"a": {"300 K": 225, "600 K": 137, "900 K": 96}, "c": {"300 K": -423, "600 K": -350, "900 K": -319}}, "undoped_conductivity_over_relaxation_time_1e18_per_ohm_m_s": {"300 K": 0.11, "600 K": 1.5, "900 K": 4.5}, "undoped_conductivity_over_relaxation_time_by_axis_1e18_per_ohm_m_s": {"a": {"300 K": 0.14, "600 K": 2.1, "900 K": 6.3}, "c": {"300 K": 0.036, "600 K": 0.42, "900 K": 0.99}}, "undoped_carriers_of_each_sign_per_cm3": {"300 K": 8.1e+17, "600 K": 1.2e+19, "900 K": 4e+19}, "fermi_level_above_the_conduction_band_bottom_eV": {"300 K": [-0.09, -0.04, 0.04, 0.2], "600 K": [-0.13, -0.11, -0.01, 0.18], "900 K": [-0.16, -0.15, -0.07, 0.15]}, "conductivity_mass_in_electron_masses": {"300 K": [0.73, 0.73, 0.75, 0.95], "600 K": [0.82, 0.82, 0.83, 0.98], "900 K": [0.92, 0.92, 0.93, 1.0]}, "seebeck_mass_in_electron_masses": {"300 K": [1.5, 1.5, 1.5, 1.9], "600 K": [1.7, 1.7, 1.7, 2.1], "900 K": [1.9, 1.9, 1.9, 2.2]}, "highest_power_factor_over_relaxation_time_1e10_W_per_m_K2_s": {"300 K": 11, "600 K": 37, "900 K": 67}, "doping_at_that_power_factor_per_cm3": {"300 K": 2e+20, "600 K": 1e+21, "900 K": 1e+21}, "seebeck_coefficient_at_that_power_factor_microvolt_per_K": {"300 K": -135, "600 K": -113, "900 K": -157}, "gap_of_these_bands_eV": 0.17}, "structure": {"cell": {"a": 4.014, "c": 14.674}, "sites": [["Ca", "1a", 0, 0, 0], ["Ca", "2c", 0, 0, 0.268], ["Cu", "2d", "1/3", "2/3", 0.1352], ["Zn", "2d", "1/3", "2/3", 0.562], ["P", "2d", "1/3", "2/3", 0.3903], ["P", "2d", "1/3", "2/3", 0.8658]], "relaxed_in": "r²SCAN", "starting_structure": "a measured one from the Crystallography Open Database"}, "ground_state": {"method": "r²SCAN", "program": "dft", "energy_above_hull_meV_per_atom": 0, "magnetic_order": "none"}, "notes_on_the_results": {"notes": ["The undoped crystal's own electrons and holes change the coefficient by 10 μV/K or more up to 10¹⁹ per cm³ at 300 K, up to 10²⁰ at 600 K and up to 10²⁰ at 900 K, and the second set's often at heavier doping and lower temperature too. Those values, of which some even have their sign reversed, hang on the gap, and on giving electrons and holes the same relaxation time. r²SCAN usually makes a gap too narrow. HSE06 gives these bands a gap of 0.64 eV.", "The bands have a gap of 0.17 eV, against a gap of 0.18 eV without spin–orbit coupling.", "The sums count the calculated bands' states within 1.2 eV of the band edges, with BoltzTraP2's limit on the Fermi function's argument (fd._FD_XMAX) set to 60. For the second set, our script finds the mean squared velocity at each energy in bins of 0.005 meV, on up to eight randomly shifted k-meshes.", "BoltzTraP2 interpolated the bands from 1,301 k-points that symmetry leaves distinct, and misses further points near the edges by about 1 meV. The crystal's lattice planes lie up to 14.7 Å apart, so each k-point near a band edge was put on a line of 16 across the zone, at right angles to those planes. As a check, the sums were repeated with lines of half as many, and with a Fourier series that is smoother from one line to the next, and on a coarser mesh of the interpolated bands, each time with other random shifts. That changes the given tables of Seebeck coefficients and conductivities by 1% or less, with a coefficient's size taken as at least 86 μV/K and at most 500.", "The highest power factor is sought among the dopings of 10¹⁷ to 10²¹ per cm³ that give the coefficient the carriers' own sign, and leave the Fermi level within 0.5 eV of the gap. At 600 and 900 K it is still rising at one of those limits.", "The remaining notes are on the crystal's structure and ground state.", "In r²SCAN, a gap as narrow as this crystal's is often half the real one, or less."]}, "run_times": {"this_property": ["r²SCAN+SOC single point with band energies, 9 runs (11 atoms, 98 k-points): from 13 s (bands at 27 k-points) to 2.1 min (bands at 219 k-points) on 16 vCPUs, summing to 9.6 min.", "BoltzTraP2, band interpolation and Boltzmann transport, 4 runs (11 atoms, 7 bands): from 26 s (661 irreducible k-points) to 51 s (1,301 irreducible k-points) on 4 vCPUs (AMD EPYC), summing to 2.6 min.", "Together these used 2.7 vCPU-hours."]}}